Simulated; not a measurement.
{"formula": "K2Na3InCl6", "space_group": "C2/m", "property": "electric field gradients and quadrupole couplings", "method": {"name": "r²SCAN+rVV10", "program": "dft", "known_error": "In our tests on 74 crystals, 83 quadrupole couplings of various elements lay typically 10% from the measured ones, and within 25% four times in five, though small ones can be far off."}, "notes": ["The gradients are for atoms at rest. Vzz is the tensor's principal value of largest size. A coupling is the size of eQVzz/h, for the isotope's tabulated quadrupole moment Q (Stone, IAEA, INDC(NDS)-0833, 2021). A site's number counts its element's sites in the structure's order.", "Spin–orbit coupling is left out, which can move the gradients at and beside In. In our tests it moved some heavy elements' by next to nothing, and Bi's in Bi₂Se₃ by over half.", "The remaining notes are on the crystal's structure and ground state.", "The gap of a halide in r²SCAN+rVV10 is typically 25 to 35% too narrow, by our tests."], "structure": {"cell": {"a": 18.406, "b": 4.124, "c": 8.493, "beta": 105.6}, "sites": [["K", "4i", 0.3351, 0, 0.1723], ["Na", "2a", 0, 0, 0], ["Na", "4i", 0.3333, 0, 0.671], ["In", "2c", 0, 0, 0.5], ["Cl", "4i", 0.1613, 0, 0.0953], ["Cl", "4i", 0.1743, 0, 0.5637], ["Cl", "4i", 0.4918, 0, 0.7724]], "relaxed_in": "r²SCAN+rVV10", "starting_structure": "a calculated one from the Alexandria database"}, "values": {"sites": {"K": {"Vzz_1e21_V_per_m2": -1.27, "asymmetry": 0.0, "isotope": "39K", "quadrupole_coupling_size_MHz": 1.85, "highest_NQR_line_MHz": 0.924}, "Na1": {"Vzz_1e21_V_per_m2": 0.26, "asymmetry": 0.7, "isotope": "23Na", "quadrupole_coupling_size_MHz": 0.653, "highest_NQR_line_MHz": 0.352}, "Na2": {"Vzz_1e21_V_per_m2": 0.22, "asymmetry": 0.45, "isotope": "23Na", "quadrupole_coupling_size_MHz": 0.558, "highest_NQR_line_MHz": 0.289}, "In": {"Vzz_1e21_V_per_m2": -1.86, "asymmetry": 0.37, "isotope": "115In", "quadrupole_coupling_size_MHz": 34.7, "highest_NQR_line_MHz": 5.71}, "Cl1": {"Vzz_1e21_V_per_m2": -0.104, "asymmetry": 0.8, "Vzz_axis": "along b", "isotope": "35Cl", "quadrupole_coupling_size_MHz": 0.206, "highest_NQR_line_MHz": 0.114}, "Cl2": {"Vzz_1e21_V_per_m2": 1.33, "asymmetry": 0.13, "Vzz_axis": "along its bonds to In and Na", "isotope": "35Cl", "quadrupole_coupling_size_MHz": 2.62, "highest_NQR_line_MHz": 1.32}, "Cl3": {"Vzz_1e21_V_per_m2": -1.21, "asymmetry": 0.17, "Vzz_axis": "towards a neighbouring Na", "isotope": "35Cl", "quadrupole_coupling_size_MHz": 2.4, "highest_NQR_line_MHz": 1.2}}}, "ground_state": {"method": "r²SCAN+rVV10", "program": "dft", "energy_above_hull_meV_per_atom": 44, "magnetic_order": "none"}, "notes_on_the_results": {"notes": ["By Löwdin's projections, Cl1's p orbital along the axis of Vzz holds 1.93 electrons, and the two across it 1.93 each on average; Cl2's p orbital along the axis of Vzz holds 1.86 electrons, and the two across it 1.93 each on average; Cl3's p orbital along the axis of Vzz holds 1.92 electrons, and the two across it 1.86 each on average. These counts move charge from anions to cations, so they compare only between sites with like neighbours, and to about 0.03 electron. In our tests an imbalance of under 0.2 electron followed the gradient poorly."]}, "run_times": {"this_property": ["r²SCAN+rVV10 single point with electric field gradients (12 atoms, 135 k-points): 13 s on 16 vCPUs (Intel Xeon).", "r²SCAN+rVV10 single point (12 atoms, 135 k-points): 12 s on 16 vCPUs (Intel Xeon).", "Together these used 6.7 vCPU-minutes."]}}